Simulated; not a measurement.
{"series": "Adatoms on W(110), with half a layer of O in threefold hollows (2×1)", "what_changes": "the adatom", "about": "These values are gathered from the members' own records, and the series may have further members that aren't given here. A pair of members is compared in the methods that have both. The methods disagree on it if two put it in opposite orders, each by more than any stated margin, and it's otherwise too close to tell if one is within that margin. Signs are counted likewise. A percentage is null where the mean size is within the margin. Agreement between methods doesn't show that they're right.", "quantities": [{"quantity": "barrier for hopping, in the easiest direction, in eV", "methods_and_checks": ["Plane-wave PAW in the DFT code. Sites and paths were searched on a learned potential that was corrected to each member's first method, and were converged in every semilocal one, while any hybrid's values are single points. A barrier for hopping is the highest saddle on the lowest route that was found from the adatom's lowest site to a copy of it, less that site's energy. On flat faces, mostly of metals, r²SCAN+rVV10's barriers have a median error of 26% against 87 measurements, which misses our mark of 20%. Only 9 of them weren't on metals."], "members": [{"member": "Mg", "note": "Its own record lists a doubt.", "r²SCAN+rVV10": 0.51, "rev-vdW-DF2": 0.429, "RPBE": 0.393}, {"member": "Al", "note": "Its own record lists a doubt.", "r²SCAN+rVV10": 0.479, "rev-vdW-DF2": 0.314, "RPBE": 0.353}, {"member": "Ti", "note": "Its own record lists a doubt, and the adatom is only metastable on the surface. A rearranged structure has an adsorption energy of -5.07 eV in r²SCAN+rVV10.", "r²SCAN+rVV10": 0.726, "rev-vdW-DF2": 0.709, "RPBE": 0.739}, {"member": "Mn", "note": "Its own record lists a doubt.", "r²SCAN+rVV10": 0.477, "rev-vdW-DF2": 0.451, "RPBE": 0.371}, {"member": "Fe", "note": "Its own record lists a doubt.", "r²SCAN+rVV10": 0.614, "rev-vdW-DF2": 0.679, "RPBE": 0.583}, {"member": "Cu", "r²SCAN+rVV10": 0.386, "rev-vdW-DF2": 0.337, "RPBE": 0.299}, {"member": "Ru", "note": "Its own record lists a doubt, and the adatom is only metastable on the surface. A rearranged structure has an adsorption energy of -5.44 eV in r²SCAN+rVV10.", "r²SCAN+rVV10": 1.088, "rev-vdW-DF2": 1.046, "RPBE": 1.015}, {"member": "Rh", "note": "Its own record lists a doubt, and the adatom is only metastable on the surface. A rearranged structure has an adsorption energy of -5.44 eV in r²SCAN+rVV10.", "r²SCAN+rVV10": 1.024, "rev-vdW-DF2": 0.941, "RPBE": 0.903}], "agreement": {"margin": 0.02, "all methods": {"on_each_member's_sign": {"agree": 8, "disagree": 0}, "on_each_pair's_order": {"agree": 25, "disagree": 2, "too_close_to_tell": 1}}, "rev-vdW-DF2 against r²SCAN+rVV10": {"on_each_member's_sign": {"agree": 8, "disagree": 0}, "on_each_pair's_order": {"agree": 25, "disagree": 2, "too_close_to_tell": 1}, "mean_difference": -0.0498, "mean_absolute_difference_as_percent_of_the_mean_size": 10.0, "mean_absolute_difference_in_changes_between_members_as_percent_of_their_mean_size": 24.9}, "RPBE against r²SCAN+rVV10": {"on_each_member's_sign": {"agree": 8, "disagree": 0}, "on_each_pair's_order": {"agree": 27, "disagree": 0, "too_close_to_tell": 1}, "mean_difference": -0.081, "mean_absolute_difference_as_percent_of_the_mean_size": 12.7, "mean_absolute_difference_in_changes_between_members_as_percent_of_their_mean_size": 18.5}}}, {"quantity": "barrier for hopping, in any other direction, in eV", "methods_and_checks": ["Plane-wave PAW in the DFT code. Sites and paths were searched on a learned potential that was corrected to each member's first method, and were converged in every semilocal one, while any hybrid's values are single points. A barrier for hopping is the highest saddle on the lowest route that was found from the adatom's lowest site to a copy of it, less that site's energy. On flat faces, mostly of metals, r²SCAN+rVV10's barriers have a median error of 26% against 87 measurements, which misses our mark of 20%. Only 9 of them weren't on metals."], "members": [{"member": "Mg", "note": "Its own record lists a doubt.", "r²SCAN+rVV10": 0.56, "rev-vdW-DF2": 0.451, "RPBE": 0.423}, {"member": "Al", "note": "Its own record lists a doubt.", "r²SCAN+rVV10": 0.587, "rev-vdW-DF2": 0.437, "RPBE": 0.437}, {"member": "Ti", "note": "Its own record lists a doubt, and the adatom is only metastable on the surface. A rearranged structure has an adsorption energy of -5.07 eV in r²SCAN+rVV10.", "r²SCAN+rVV10": 1.158, "rev-vdW-DF2": 1.233, "RPBE": 1.323}, {"member": "Mn", "note": "Its own record lists a doubt.", "r²SCAN+rVV10": 0.662, "rev-vdW-DF2": 0.885, "RPBE": 0.942}, {"member": "Fe", "note": "Its own record lists a doubt.", "r²SCAN+rVV10": 1.406, "rev-vdW-DF2": 1.576, "RPBE": 0.81}, {"member": "Cu", "r²SCAN+rVV10": 1.636, "rev-vdW-DF2": 1.628, "RPBE": 1.646}, {"member": "Ru", "note": "Its own record lists a doubt, and the adatom is only metastable on the surface. A rearranged structure has an adsorption energy of -5.44 eV in r²SCAN+rVV10.", "r²SCAN+rVV10": 1.397, "rev-vdW-DF2": 1.336, "RPBE": 1.159}, {"member": "Rh", "note": "Its own record lists a doubt, and the adatom is only metastable on the surface. A rearranged structure has an adsorption energy of -5.44 eV in r²SCAN+rVV10.", "r²SCAN+rVV10": 1.73, "rev-vdW-DF2": 1.589, "RPBE": 1.933}], "agreement": {"margin": 0.02, "all methods": {"on_each_member's_sign": {"agree": 8, "disagree": 0}, "on_each_pair's_order": {"agree": 21, "disagree": 5, "too_close_to_tell": 2}}, "rev-vdW-DF2 against r²SCAN+rVV10": {"on_each_member's_sign": {"agree": 8, "disagree": 0}, "on_each_pair's_order": {"agree": 24, "disagree": 1, "too_close_to_tell": 3}, "mean_difference": -0.000125, "mean_absolute_difference_as_percent_of_the_mean_size": 10.3, "mean_absolute_difference_in_changes_between_members_as_percent_of_their_mean_size": 30.0}, "RPBE against r²SCAN+rVV10": {"on_each_member's_sign": {"agree": 8, "disagree": 0}, "on_each_pair's_order": {"agree": 23, "disagree": 3, "too_close_to_tell": 2}, "mean_difference": -0.0579, "mean_absolute_difference_as_percent_of_the_mean_size": 19.5, "mean_absolute_difference_in_changes_between_members_as_percent_of_their_mean_size": 59.3}}}, {"quantity": "adsorption energy, in eV", "methods_and_checks": ["Plane-wave PAW in the DFT code. Sites and paths were searched on a learned potential that was corrected to each member's first method, and were converged in every semilocal one, while any hybrid's values are single points. An adsorption energy is from the clean slab and the free atom, and is negative where the atom binds. Against 26 measured adsorption energies of metal atoms, nearly all on metals, r²SCAN+rVV10's median error is 26% (0.53 eV; always guessing the measured median gives 15%), and it binds too strongly in 21. That misses our mark of 10%."], "members": [{"member": "Mg", "note": "Its own record lists a doubt.", "r²SCAN+rVV10": -2.05, "rev-vdW-DF2": -1.704, "RPBE": -1.291}, {"member": "Al", "note": "Its own record lists a doubt.", "r²SCAN+rVV10": -3.346, "rev-vdW-DF2": -3.161, "RPBE": -2.678}, {"member": "Ti", "note": "Its own record lists a doubt, and the adatom is only metastable on the surface. A rearranged structure has an adsorption energy of -5.07 eV in r²SCAN+rVV10.", "r²SCAN+rVV10": -4.933, "rev-vdW-DF2": -5.473, "RPBE": -4.927}, {"member": "Mn", "note": "Its own record lists a doubt.", "r²SCAN+rVV10": -2.714, "rev-vdW-DF2": -2.691, "RPBE": -2.171}, {"member": "Fe", "note": "Its own record lists a doubt.", "r²SCAN+rVV10": -3.522, "rev-vdW-DF2": -3.643, "RPBE": -2.958}, {"member": "Cu", "r²SCAN+rVV10": -3.186, "rev-vdW-DF2": -2.861, "RPBE": -2.325}, {"member": "Nb", "note": "Its own record lists a doubt, and the adatom is only metastable on the surface. A rearranged structure has an adsorption energy of -5.78 eV in r²SCAN+rVV10.", "r²SCAN+rVV10": -5.491, "rev-vdW-DF2": -6.073, "RPBE": -5.179}, {"member": "Mo", "note": "Its own record lists a doubt, and the adatom is only metastable on the surface. A rearranged structure has an adsorption energy of -3.88 eV in r²SCAN+rVV10.", "r²SCAN+rVV10": -3.631, "rev-vdW-DF2": -4.458, "RPBE": -3.391}, {"member": "Ru", "note": "Its own record lists a doubt, and the adatom is only metastable on the surface. A rearranged structure has an adsorption energy of -5.44 eV in r²SCAN+rVV10.", "r²SCAN+rVV10": -4.965, "rev-vdW-DF2": -5.481, "RPBE": -4.427}, {"member": "Rh", "note": "Its own record lists a doubt, and the adatom is only metastable on the surface. A rearranged structure has an adsorption energy of -5.44 eV in r²SCAN+rVV10.", "r²SCAN+rVV10": -5.126, "rev-vdW-DF2": -5.441, "RPBE": -4.475}, {"member": "Ta", "note": "Its own record lists a doubt, and the adatom is only metastable on the surface. A rearranged structure has an adsorption energy of -7.06 eV in r²SCAN+rVV10.", "r²SCAN+rVV10": -6.777, "rev-vdW-DF2": -6.822, "RPBE": -6.053}, {"member": "W", "note": "Its own record lists a doubt, and the adatom is only metastable on the surface. A rearranged structure has an adsorption energy of -6.01 eV in r²SCAN+rVV10.", "r²SCAN+rVV10": -5.439, "rev-vdW-DF2": -6.022}, {"member": "Re", "note": "Its own record lists a doubt, and the adatom is only metastable on the surface. A rearranged structure has an adsorption energy of -5.06 eV in r²SCAN+rVV10.", "r²SCAN+rVV10": -4.746, "rev-vdW-DF2": -5.072, "RPBE": -4.0}], "agreement": {"margin": 0.02, "all methods": {"on_each_member's_sign": {"agree": 13, "disagree": 0}, "on_each_pair's_order": {"agree": 75, "disagree": 3}}, "rev-vdW-DF2 against r²SCAN+rVV10": {"on_each_member's_sign": {"agree": 13, "disagree": 0}, "on_each_pair's_order": {"agree": 75, "disagree": 2, "too_close_to_tell": 1}, "mean_difference": -0.229, "mean_absolute_difference_as_percent_of_the_mean_size": 8.5, "mean_absolute_difference_in_changes_between_members_as_percent_of_their_mean_size": 28.8}, "RPBE against r²SCAN+rVV10": {"on_each_member's_sign": {"agree": 12, "disagree": 0}, "on_each_pair's_order": {"agree": 64, "disagree": 2}, "mean_difference": 0.551, "mean_absolute_difference_as_percent_of_the_mean_size": 13.1, "mean_absolute_difference_in_changes_between_members_as_percent_of_their_mean_size": 17.8}}}]}